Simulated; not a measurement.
{"property": "binding energies and charge levels of a defect pair", "host": "α-quartz SiO₂", "formula": "SiO2", "space_group": "P3_221", "defect": "Zr on a site of Si next to an interstitial Cu", "symbol": "Zr_Si–Cu_i", "method": "The defects' values and the gaps are calculated by DFT, and not measured. The main ones are the hybrid HSE06's, with PBE0's and r²SCAN's beside them where those were obtained. The program is the DFT code, a plane-wave PAW code, at 420 eV, with one mean-value k-point in each supercell. In every functional the cell is held at r²SCAN's lattice, and the host's sites and the distances between them are r²SCAN's. At each charge r²SCAN relaxed many starts in the small cell (sites, bonds made or broken, spins and random moves), and the best of those in the main cell. HSE06 then relaxed the best few at the charges that might be stable, with further starts where a carrier might settle on one atom. PBE0, whose gap is wider, relaxed HSE06's lowest states again. Charged cells have Kumagai and Oba's correction (Phys. Rev. B 89, 195205), by our own code, with the static permittivity. Band edges are the perfect crystal's in the same functional, a hybrid's from a coarse mesh plus r²SCAN's change to a fine one, and they aren't shifted to the measured gap. As a check of the size, r²SCAN's lowest structures were relaxed again in the large cell. There is no spin–orbit coupling, dispersion term or vibrational energy. Each run's spin is collinear and fixed. Open shells with no net spin were tried only on dangling bonds in a covalent crystal, or where some moments had turned over by themselves. Holes on separate anions were mostly tried only with parallel spins, so their net spin is undecided.", "known_error": "Against 60 measured levels of pairs, most of them in Si and none a deep one in an oxide, this method's HSE06 missed by 0.09 eV on average and by at most 0.42, so close levels or spins may be in the wrong order, and 14 of the 60 came out metastable or at or beyond a band's edge. Against 18 measured binding energies HSE06 missed by 0.21 eV on average and by at most 0.74, nearly always binding too strongly. Other functionals' values weren't checked against measurements. Levels in wide-gap oxides and nitrides are probably less sure, since they move with the share of exact exchange. The large cell moved about 95% of r²SCAN's levels and bindings by 0.09 eV or less, though it tends to move a layered host's further. Searching 61 defects again, with three times the random moves, found a lower state in HSE06 for 5 of them, by 0.2 to 0.5 eV, and at 7 of 183 stable charges.", "definitions": "The two parts are nearest neighbours of their kinds of site, and an interstitial lies beside its partner or on an atom beside it. A binding energy is the separate parts' energy less the pair's, so it's positive where they attract. At a fixed charge the parts share it in the cheapest way that their counted states allow, which may leave a hole (h⁺) or an electron (e⁻) to the crystal. At a given Fermi level each has its own stable charge, and electrons come and go at that level. A neutral defect is the lowest of its neutral state and its charged ones with their carriers given to the crystal, at the band's edge or self-trapped. Each charge has the lowest sites, shape and spin that were found for it, so a level may join states on unlike sites. Levels are thermodynamic. Stable charges, structures and unlabelled values are HSE06's. A level at or just beyond an edge is of a localised state, and may lie inside the real gap, above all where HSE06's is too narrow. Another functional's values are for the same charges, from its own valence band, and may lie outside its own gap. They're left out where no such state was obtained in it, or its lowest isn't counted. A state isn't counted if a carrier has over 30% of its weight spread on the far half of the atoms, so shallow, hydrogen-like levels are missing, and such a donor or acceptor shows as charged across the gap. Nor is one in which the host breaks down at an extreme charge, by joining its anions with more holes than the parts bring or by further atoms leaving their sites, though most that have a milder charge's shape do count, as do most pairs with v_O at +2. Such states weren't searched in full. A state's energy is its cell's less the perfect cell's, with its electrons exchanged at the valence band's top and no reservoir for its atoms. Its nearest atoms are in Å from its middle. An atom's moment is the spin in its share of the cell, which can be a neighbour's dangling bond's. A small v is a vacancy.", "notes_with_values_in_HSE06_unless_they_name_another_method": ["Some of these results are doubtful; see the notes after them."], "band_gap_eV": {"HSE06": 7.78, "PBE0": 8.55, "r2SCAN": 6.6}, "binding_energies": {"at_fixed_charge": [{"reaction": "Zr_Si(0) + Cu_i(+2) → Zr_Si–Cu_i(+2)", "binding_eV": {"HSE06": 0.47, "PBE0": 0.47, "r2SCAN": 0.5, "r2SCAN_in_the_large_cell": 0.39}}, {"reaction": "Zr_Si(0) + Cu_i(+1) → Zr_Si–Cu_i(+1)", "binding_eV": {"HSE06": 0.37, "PBE0": 0.37, "r2SCAN": 0.36, "r2SCAN_in_the_large_cell": 0.36}}, {"reaction": "Zr_Si(0) + Cu_i(-1) → Zr_Si–Cu_i(-1)", "binding_eV": {"HSE06": 0.94, "PBE0": 0.95, "r2SCAN": 0.99, "r2SCAN_in_the_large_cell": 1.08}}], "by_fermi_level_in_HSE06": [{"fermi_level": "the valence band's top", "reaction": "Zr_Si(0) + Cu_i(+2) → Zr_Si–Cu_i(+2)", "binding_eV": {"HSE06": 0.47}}, {"fermi_level": "mid-gap", "reaction": "Zr_Si(0) + Cu_i(+1) → Zr_Si–Cu_i(+1)", "binding_eV": {"HSE06": 0.37}}, {"fermi_level": "the conduction band's bottom", "reaction": "Zr_Si(-1) + Cu_i(-1) → Zr_Si–Cu_i(-1) + e⁻", "binding_eV": {"HSE06": 0.67}}], "between_neutral_defects_in_HSE06": {"binding_eV": {"HSE06": 0.76}, "with_their_carriers_in_the_crystal": []}}, "stable_charges_in_HSE06": [2, 1, -1], "charge_transition_levels": [{"transition": "(+2/+1)", "above_valence_band_eV": {"HSE06": 1.48, "PBE0": 1.87, "r2SCAN": 0.65, "r2SCAN_in_the_large_cell": 0.58}, "below_conduction_band_in_HSE06_eV": 6.31}, {"transition": "(+1/-1)", "above_valence_band_eV": {"HSE06": 5.56, "PBE0": 5.96, "r2SCAN": 4.64, "r2SCAN_in_the_large_cell": 4.61}, "below_conduction_band_in_HSE06_eV": 2.22}], "levels_of_metastable_charges_between": [{"transition": "(+1/0)", "above_valence_band_eV": {"HSE06": 6.07, "r2SCAN": 5.09}, "below_conduction_band_in_HSE06_eV": 1.71}, {"transition": "(0/-1)", "above_valence_band_eV": {"HSE06": 5.06, "r2SCAN": 4.19}, "below_conduction_band_in_HSE06_eV": 2.73}], "parts_alone": {"Zr_Si": {"stable_charges_in_HSE06": [0, -1], "charge_transition_levels": [{"transition": "(0/-1)", "above_valence_band_eV": {"HSE06": 7.5, "PBE0": 7.9, "r2SCAN": 6.55, "r2SCAN_in_the_large_cell": 6.57}, "below_conduction_band_in_HSE06_eV": 0.28}]}, "Cu_i": {"stable_charges_in_HSE06": [2, 1, -1], "charge_transition_levels": [{"transition": "(+2/+1)", "above_valence_band_eV": {"HSE06": 1.38, "PBE0": 1.76, "r2SCAN": 0.52, "r2SCAN_in_the_large_cell": 0.55}, "below_conduction_band_in_HSE06_eV": 6.41}, {"transition": "(+1/-1)", "above_valence_band_eV": {"HSE06": 5.85, "PBE0": 6.25, "r2SCAN": 4.95, "r2SCAN_in_the_large_cell": 4.97}, "below_conduction_band_in_HSE06_eV": 1.93}], "levels_of_metastable_charges_between": [{"transition": "(+1/0)", "above_valence_band_eV": {"HSE06": 6.47, "r2SCAN": 5.47}, "below_conduction_band_in_HSE06_eV": 1.32}, {"transition": "(0/-1)", "above_valence_band_eV": {"HSE06": 5.24, "r2SCAN": 4.44}, "below_conduction_band_in_HSE06_eV": 2.54}]}}, "states": [{"method": "HSE06", "charge": 3, "stable_for_fermi_levels_eV": null, "net_spin_μB": 2, "structure": "One Zr lies between the sites, with 6 O at 1.86 to 2.79 Å. One Cu lies between the sites, with 4 O at 1.91 to 2.22 Å. A 4-fold site of Si is empty, 1.58 Å from the Zr and 2.31 Å from the Cu. Those two atoms are 3.49 Å apart. Its largest moments, in μB, are 0.94 on O and 0.79 on Cu.", "energy_eV": {"HSE06": -10177.158}, "of_which_Kumagai_Oba_correction_eV": 3.885}, {"method": "HSE06", "charge": 2, "stable_for_fermi_levels_eV": [0.0, 1.48], "net_spin_μB": 1, "structure": "One Zr lies 0.54 Å from a 4-fold site of Si, with 4 O at 1.88 to 2.06 Å. One Cu lies between the sites, with 4 O at 1.88 to 2.29 Å. Those two atoms are 3.00 Å apart. Its largest moments, in μB, are 0.77 on Cu.", "energy_eV": {"HSE06": -10178.026}, "of_which_Kumagai_Oba_correction_eV": 1.96, "nearest_atoms": ["Zr -1.43 0.08 0.44", "Cu 1.43 -0.08 -0.44", "O -0.11 0.88 -0.92", "O -2.40 1.53 1.16", "O -2.42 -1.15 -0.57", "O 3.13 -0.96 -0.30", "O 0.33 -0.57 1.21"], "next_state_found": {"method": "HSE06", "higher_by_eV": {"HSE06": 0.09}, "net_spin_μB": 1, "structure": "One Zr lies 0.68 Å from a 4-fold site of Si, with 5 O at 1.87 to 2.66 Å. One Cu lies between the sites, with 4 O at 1.87 to 2.33 Å. Those two atoms are 3.02 Å apart. Its largest moments, in μB, are 0.77 on Cu."}}, {"method": "HSE06", "charge": 1, "stable_for_fermi_levels_eV": [1.48, 5.56], "net_spin_μB": 0, "structure": "One Zr lies 0.40 Å from a 4-fold site of Si, with 4 O at 1.90 to 1.99 Å. One Cu lies between the sites, with 4 O at 2.05 to 2.14 Å. Those two atoms are 2.76 Å apart.", "energy_eV": {"HSE06": -10176.549}, "of_which_Kumagai_Oba_correction_eV": 0.623, "nearest_atoms": ["Zr -1.38 0.00 0.01", "Cu 1.38 0.00 -0.01", "O -2.38 1.39 0.82", "O -2.42 -1.37 -0.81", "O -0.06 0.72 -1.29", "O -0.04 -0.73 1.28", "O 3.09 -1.07 -0.64", "O 3.09 1.10 0.66"], "next_state_found": {"method": "HSE06", "higher_by_eV": {"HSE06": 0.1}, "net_spin_μB": 0, "structure": "One Cu lies between the sites, with 4 O at 2.04 to 2.12 Å. One Zr lies 0.40 Å from a 4-fold site of Si, with 4 O at 1.90 to 1.98 Å. Those two atoms are 2.71 Å apart."}}, {"method": "HSE06", "charge": 0, "stable_for_fermi_levels_eV": null, "net_spin_μB": 1, "structure": "One Zr lies on a 4-fold site of Si, with 4 O at 1.94 to 2.01 Å and 1 Cu at 2.61 Å. One Cu lies between the sites, with 4 O at 2.13 to 2.69 Å, 1 Zr at 2.61 Å and 1 Si at 2.75 Å. Those two atoms are 2.61 Å apart. Its largest moments, in μB, are 0.41 on Cu, 0.23 on Zr, 0.11 on O and 0.10 on O.", "energy_eV": {"HSE06": -10170.477}, "of_which_Kumagai_Oba_correction_eV": 0}, {"method": "HSE06", "charge": -1, "stable_for_fermi_levels_eV": [5.56, 7.78], "net_spin_μB": 0, "structure": "One Si lies between the sites, with 4 O at 1.56 to 1.67 Å. One O lies between the sites, with 1 Si at 1.56 Å and 1 Zr at 2.05 Å. One Cu lies between the sites, with 3 O at 2.07 to 2.67 Å and 1 Si at 2.20 Å. One Zr lies on a 4-fold site of Si, with 5 O at 1.95 to 2.05 Å. A 4-fold site of Si is empty, 1.05 Å from the Si, 2.61 Å from the O and 1.74 Å from the Cu. A 2-fold site of O is empty, 2.64 Å from the Si, 4.17 Å from the O and 1.10 Å from the Cu. The two empty sites are 1.61 Å apart.", "energy_eV": {"HSE06": -10165.42}, "of_which_Kumagai_Oba_correction_eV": 0.061, "nearest_atoms": ["Si 0.50 -0.16 0.22", "O 1.51 -0.90 -0.72", "Cu -1.91 0.72 1.08", "Zr 1.33 -1.50 -2.68", "Si -1.41 2.38 2.43", "O 0.47 1.39 -0.19", "O -1.03 -0.79 -0.04", "O 0.81 -0.32 1.80", "O 0.53 0.09 -3.47", "O 1.35 -2.68 -4.28", "O 3.31 -1.52 -2.45", "O -0.18 -2.55 -1.89"], "next_state_found": {"method": "HSE06", "higher_by_eV": {"HSE06": 0.16}, "net_spin_μB": 0, "structure": "One Si lies between the sites, with 4 O at 1.55 to 1.67 Å. One O lies between the sites, with 1 Si at 1.55 Å and 1 Zr at 2.04 Å. One Cu lies between the sites, with 2 O at 2.13 to 2.67 Å and 2 Si at 2.21 to 2.71 Å. One Zr lies on a 4-fold site of Si, with 5 O at 1.94 to 2.04 Å. A 4-fold site of Si is empty, 1.20 Å from the Si, 2.75 Å from the O and 1.58 Å from the Cu. A 2-fold site of O is empty, 2.79 Å from the Si, 4.33 Å from the O and 1.02 Å from the Cu. The two empty sites are 1.61 Å apart."}}], "search": {"charges_tried": [-3, -2, -1, 0, 1, 2, 3], "r2SCAN_relaxations_in_the_small_cell": 400, "r2SCAN_relaxations_in_the_main_cell": 53, "HSE06_relaxations": 23}, "host_crystal": {"lattice": "relaxed in r²SCAN", "primitive_cell_Å": ["4.9208 0.0000 0.0000", "-2.4604 4.2615 0.0000", "0.0000 0.0000 5.4165"], "atoms_Å": ["Si 2.3079 0.0000 3.6110", "Si -1.1539 1.9987 1.8055", "Si 1.3064 2.2628 0.0000", "O -1.0889 3.1153 2.9720", "O 0.3069 1.7608 1.1665", "O 0.7820 3.6469 4.7775", "O 3.2424 0.6146 2.4444", "O 1.3715 1.1462 4.2499", "O 2.7673 2.5007 0.6389"], "static_permittivity_in_r2SCAN_xx_yy_zz": [4.4, 4.4, 4.6], "supercells": {"small": {"atoms": 72, "nearest_image_Å": 10.1}, "main": {"atoms": 144, "nearest_image_Å": 13, "matrix": [[-2, 1, 0], [-2, -3, 0], [2, 1, 2]], "k_point": [0.23, -0.23, -0.25]}, "large": {"atoms": 288, "nearest_image_Å": 16.9}}}, "notes_on_the_results": {"notes_with_values_in_HSE06_unless_they_name_another_method": ["Zr_Si–Cu_i(-1) has more of the host's atoms off their sites than at +1, so its further carriers may be held by the rearranged host as much as by the defect.", "Zr_Si(-2) has a state in which atoms of the host have left their sites to take the further electrons, which isn't counted. It would lie under the more positive charges for a Fermi level above 7.19 eV.", "Cu_i(-1) has more of the host's atoms off their sites than at +1, so its further carriers may be held by the rearranged host as much as by the defect."]}, "run_times": ["search of many r²SCAN relaxations, four at a time, in the small cell, 10 runs (72 to 73 atoms): 673 to 1,849 s each on 16 vCPUs (AMD EPYC).", "r²SCAN relaxation, in the main cell, 54 runs: 29 to 239 s each on 8 vCPUs (AMD EPYC, Intel Xeon).", "HSE06 band edges, in the primitive cell (9 atoms): 14 s on 32 vCPUs (AMD EPYC).", "r²SCAN band edges, in the primitive cell, 2 runs (9 atoms): 5 to 16 s each on 32 vCPUs (AMD EPYC).", "HSE06 relaxation, in the main cell, 24 runs: 5 to 20 s each on one H100.", "r²SCAN relaxation, in the large cell: 27 s on 32 vCPUs (AMD EPYC).", "r²SCAN relaxation, in the large cell, 3 runs: 7 to 12 s each on one H100.", "PBE0 relaxation, in the main cell, 4 runs: 5 to 8 s each on one H100.", "PBE0 band edges, in the primitive cell (9 atoms): 12 s on 32 vCPUs (AMD EPYC)."]}